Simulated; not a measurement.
{"formula": "HgIn6Te4", "space_group": "P-1", "property": "Bader charges", "method": {"name": "r²SCAN+rVV10, with Bader's analysis of the density", "program": "our DFT code", "known_error": "In our tests on over 100 crystals, our DFT code's and VASP's mean charges of an element differed by 0.01 e in the median, and by about 0.3 e at most, in perchlorates, where our DFT code's match a calculation with all the electrons."}, "notes": ["Sites are numbered by element in the order of the structure's list, and are given only where an element's atoms differ by 0.05 e or more.", "A Bader charge is not an oxidation state: in a salt it's usually smaller, and in an alloy it also counts how the atoms share the space.", "Our own script averages the atoms' charges, and gives any maximum of the density on a bond between two like atoms of a non-metal or metalloid to those atoms.", "Electrons between the atoms, as in an electride, count as an atom's unless the density has a maximum there.", "The values leave out spin–orbit coupling."], "structure": {"cell": {"a": 6.362, "b": 6.349, "c": 8.645, "alpha": 95.02, "beta": 103.96, "gamma": 95.98}, "sites": [["Hg", "1a", 0, 0, 0], ["In", "2i", 0.1989, 0.9772, 0.3382], ["In", "2i", 0.315, 0.5261, 0.6685], ["In", "2i", 0.3175, 0.6836, 0.014], ["Te", "2i", 0.1857, 0.4732, 0.308], ["Te", "2i", 0.319, 0.036, 0.7001]], "relaxed_in": "r²SCAN+rVV10", "starting_structure": "a calculated one from the Alexandria database"}, "values": {"mean_charges_e": {"Hg": -0.28, "In": 0.52, "Te": -0.72}, "charges_of_unlike_sites_e": {"In1": 0.61, "In2": 0.53, "In3": 0.43}, "mean_basin_volumes_Å3": {"Hg": 31.7, "In": 25.4, "Te": 37.6}}, "ground_state": {"method": "r²SCAN+rVV10", "program": "our DFT code", "energy_above_hull_meV_per_atom": 98, "magnetic_order": "none"}, "run_times": {"this_property": ["Our DFT code, r²SCAN+rVV10 single point with Bader charges (11 atoms, 280 k-points): 22 s on 16 vCPUs (AMD EPYC)."]}}